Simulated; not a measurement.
{"formula": "Li3Ni3O3F5", "space_group": "Cm", "property": "magnetic ground state among collinear orders", "method": {"name": "r²SCAN+U (U = 2.4 eV on Ni)", "program": "dft", "known_error": "On oxides and halides with a U in our tests, it told rightly whether a magnet has a net moment or is an antiferromagnet in 158 of 184, missed measured ordered moments by 0.3 μB on average, and gave an order to 10 of 11 that really have none. Its competing phases and elements may have used any of our builds. Put on one zero, their energies agreed within 0.13 meV per atom in nine of ten, but about one magnetic run in fifty ended in another state."}, "notes": ["The moments are spins alone, and a site's is that within a sphere whose radius is about 0.4 of its atom's shortest bond.", "A label such as Ni1 counts that element's sites, in the structure's order.", "In our tests on five chlorides and bromides, the gap in r²SCAN with a U was up to 1.5 eV too narrow. We have tested no fluoride, whose gap may be several eV too narrow."], "caution": "Some of these results are doubtful; see the notes after them.", "structure": {"cell": {"a": 10.337, "b": 5.618, "c": 5.801, "beta": 123.97}, "sites": [["Li", "2a", 0, 0, 0], ["Li", "2a", 0.2631, 0, 0.7905], ["Li", "2a", 0.6165, 0, 0.889], ["Ni", "2a", 0.6293, 0, 0.4032], ["Ni", "4b", 0.3787, 0.2464, 0.4058], ["O", "2a", 0.385, 0, 0.6232], ["O", "2a", 0.3982, 0, 0.2108], ["O", "2a", 0.8596, 0, 0.598], ["F", "2a", 0.875, 0, 0.1686], ["F", "4b", 0.1237, 0.2537, 0.6515], ["F", "4b", 0.1351, 0.2588, 0.1476]], "relaxed_in": "r²SCAN+U (U = 2.4 eV on Ni)", "starting_structure": "a calculated one from the Alexandria database"}, "values": {"magnetic_order": "ferrimagnetic", "kind_of_order_is_decided_in_this_method": true, "net_moment_μB_per_formula_unit": 0.0, "site_moments_μB": {"Ni1": 1.74, "Ni2": -1.12, "O1": 0.2, "O2": 0.21, "O3": 0.16}, "list_of_orders": [{"order": "the ground state's order (spins opposed in none of the Ni2–Ni2 pairs at 2.77 Å, none at 2.85 Å, all of the Ni1–Ni2 pairs at 2.94 Å and all at 5.03 Å)", "energy_meV_per_magnetic_atom": -4.0}, {"order": "spins opposed in none of the Ni2–Ni2 pairs at 2.77 Å, none at 2.85 Å, all of the Ni1–Ni2 pairs at 2.94 Å and none at 5.03 Å", "energy_meV_per_magnetic_atom": -3.8}, {"order": "spins opposed in none of the Ni2–Ni2 pairs at 2.77 Å, all at 2.85 Å, 3/4 of the Ni1–Ni2 pairs at 2.94 Å and none at 5.03 Å", "energy_meV_per_magnetic_atom": -2.9}, {"order": "parallel spins", "energy_meV_per_magnetic_atom": 0}, {"order": "spins opposed in all of the Ni2–Ni2 pairs at 2.77 Å, all at 2.85 Å, half of the Ni1–Ni2 pairs at 2.94 Å and half at 5.03 Å", "energy_meV_per_magnetic_atom": 4.9}]}, "ground_state": {"method": "r²SCAN+U", "program": "dft", "energy_above_hull_meV_per_atom": 97}, "notes_on_the_results": {"notes": ["By their coarse meshes of k-points, the list's energies can be several meV off.", "Spins are parallel out to 2.85 Å, and opposed in all of the Ni1–Ni2 pairs at 2.94 Å.", "This is the lowest state found from 11 collinear starts. The list's distances and energies, per Ni, are from rougher runs with fewer k-points, on the structure relaxed from parallel spins. With the two compared states relaxed and with the full k-points, this state lies 4.1 meV per Ni below parallel spins. In rougher runs, whose k-points may differ, another magnetic order lies only 1.1 meV per Ni above the one that is given, and has a gap in r²SCAN+U that is about 0.5 eV wider. The list leaves out further states, from −2.1 up.", "The electrons with a U may settle in several states, and this is the lowest that a search found in this cell."]}}